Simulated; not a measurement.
{"formula": "Mg2GaPN4", "space_group": "Pmn2_1", "property": "surface energy and band edges", "of": {"face": "(1 1 0)", "termination": "Ga, with N at 0.16 Å beneath it as cut"}, "method": {"name": "r²SCAN on a slab, with HSE06 for the band edges that are marked so", "program": "dft", "known_error": "In our tests on ten faces, ionisation energies were on average 0.4 eV off in HSE06 and 0.8 in r²SCAN, and up to 1.1 and 1.7 too low (MgO), and seven faces' affinities 0.3 and 0.4 eV off on average, and up to 0.9 and 1.2; the surface energy is untested."}, "notes": ["The band edges are the crystal's own, and leave out the face's states in the gap.", "The cut breaks 9.5 Mg–N (2.05 to 2.07 Å) and 4.7 Ga–N (2.01 Å) bonds per nm², for the two new faces together.", "The slab is bare and stoichiometric. A learned potential (PET-OMat) chose its cut and starting positions, from which r²SCAN relaxed it, with its middle held. A reconstruction may have been missed.", "The remaining notes are on the crystal's structure and ground state.", "The gap in r²SCAN is typically 20 to 30% too narrow, by our tests."], "values": {"surface_energy_J_per_m2": 1.48, "ionisation_energy_eV": 4.47, "electron_affinity_eV": 1.34, "ionisation_energy_hse06_eV": 5.02, "electron_affinity_hse06_eV": 0.97, "gap_at_face_eV": 2.66, "empty_surface_states_below_conduction_bottom_eV": 0.47, "tensile_surface_stress_averaged_over_directions_N_per_m": 0.2, "outer_atoms_move_out_from_slab_middle_A": {"Ga": -0.34}}, "structure": {"cell": {"a": 6.144, "b": 5.633, "c": 5.075}, "sites": [["Mg", "4b", 0.2479, 0.171, 0], ["Ga", "2a", 0, 0.3542, 0.4933], ["P", "2a", 0, 0.6644, 0.9904], ["N", "2a", 0, 0.3924, 0.1112], ["N", "2a", 0, 0.6553, 0.667], ["N", "4b", 0.2226, 0.8126, 0.089]], "relaxed_in": "r²SCAN", "starting_structure": "a calculated one from the Alexandria database", "slab": {"atoms": 80, "thickness_A": 20.8, "surface_cell": {"a": 5.08, "b": 8.34, "gamma": 90.0}}}, "ground_state": {"method": "r²SCAN", "program": "dft", "energy_above_hull_meV_per_atom": 34, "magnetic_order": "none"}, "run_times": {"this_property": ["The learned potential PET-OMat, first guess at the structure, which DFT may not use (16 atoms): 5 s on 4 vCPUs (AMD EPYC).", "The learned potential PET-OMat, screening and relaxations of candidate slabs, 4 runs (at most 128 atoms): from 76 s (1 face) to 11 min (13 faces) on 16 vCPUs, summing to 18 min.", "r²SCAN relaxation in a fixed cell, 5 runs (cell with vacuum, 5 steps): from 26 s (48 atoms, 8 k-points) to 94 s (176 atoms, 4 k-points) on 16 vCPUs (AMD EPYC), summing to 4.6 min.", "r²SCAN relaxation in a fixed cell (32 atoms, 12 k-points, cell with vacuum, 5 steps): 22 s on 4 vCPUs (AMD EPYC 9R45).", "r²SCAN single point, 11 runs: from 22 s (48 atoms, 12 k-points, cell with vacuum) to 6.2 min (96 atoms, 60 k-points, cell with vacuum) on 16 vCPUs (AMD EPYC), summing to 15 min.", "r²SCAN single point, 9 runs: from 9 s (16 atoms, 80 k-points) to 2.2 min (48 atoms, 16 k-points, cell with vacuum) on 4 vCPUs, summing to 5.8 min.", "r²SCAN single point with band energies, 3 runs (cell with vacuum): from 51 s (48 atoms, 16 k-points, bands at 22 k-points) to 5.2 min (176 atoms, 4 k-points, bands at 13 k-points) on 16 vCPUs (AMD EPYC), summing to 7.7 min.", "r²SCAN single point with band energies, 2 runs (16 atoms, bands at 1 k-point): 17 s (36 k-points) and 19 s (54 k-points) on 4 vCPUs (AMD EPYC).", "HSE06 single point with band energies (16 atoms, 36 k-points, bands at 1 k-point): 17 s on 16 vCPUs (AMD EPYC).", "HSE06 single point, 2 runs (6 k-points, cell with vacuum): 2.0 min (32 atoms) and 7.1 min (48 atoms) on 16 vCPUs (AMD EPYC).", "HSE06 single point (112 atoms, 3 k-points, cell with vacuum): 94 min on 32 vCPUs (AMD EPYC).", "Together these used 65 vCPU-hours.", "These runs were for 5 cuts of its faces together."]}}